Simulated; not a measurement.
{"molecule": "GaCl2(OtBu)", "what": "The cross section and rate for the ionisation of (tert-butoxo)dichlorogallium by electrons, with its polarisability, in the gas", "formula": "C4H9Cl2GaO", "ligands": {"OtBu": "tert-butoxo"}, "about": "Each species is calculated as one molecule in vacuum, in its lowest form found. Molecules are chosen to fill series, and some have never been made.", "series": ["The ions of MCl2(OtBu), in the gas", "The ions of Ga(OtBu)X2, in the gas", "The ions of GaCl2X, in the gas"], "method": {"structure": "The lowest form found of the neutral, a singlet, from starts that the learned potential OrbMol-v2 proposed. It was relaxed in ωB97X-D3(BJ), in PySCF.", "cross_section": "The binary-encounter-Bethe (BEB) model of Kim and Rudd (Phys. Rev. A 50, 3954), a formula with no fitted constant, on the binding and kinetic energies of Hartree–Fock orbitals from PySCF 2.15.1. Those are in def2-TZVP. The level with the largest share (94%) of the orbital that ωB97X-D3(BJ)'s ion lacks is moved to ωB97M-V's vertical ionisation energy, as is any that lies above that, and the others keep Hartree–Fock's energies, which are often too deep. The rates depend strongly on those levels, so they're rougher than the peak. It's the total over all the ions that a collision gives, but leaves out excitation followed by autoionisation. Orbitals of like energies are listed together. Atoms beyond Ne have that basis uncontracted, and SBKJC core potentials, after Huo and Kim (Chem. Phys. Lett. 319, 576). Ionisation from those cores is left out.", "on_G₀W₀'s_levels": "The same sum, on ωB97X-D3(BJ)'s orbitals in that basis, with their binding energies from PySCF's G₀W₀ (density-fitted, by analytic continuation), and with no level moved. Each estimates a band of the photoelectron spectrum, without spin–orbit coupling, though beyond about 20 eV a real band often breaks up into satellites. Levels that DFT puts deeper than 40 eV only keep DFT's energies, and are marked so. A level's make-up is Löwdin's, in the free atoms' orbitals.", "dipole_and_polarisability": "ωB97M-V without its VV10 term, in PySCF, with all electrons in x2c-TZVPPall and diffuse functions. The polarisability is the electronic part alone, from the dipole in small static fields."}, "checks_against_measurements": ["On 13 measured peak cross sections of main-group molecules (etchants, CO2 and halides of Si, Ga, Ge and Sn), BEB on Hartree–Fock's levels is off by a mean of 1.54 Å² (20.6%), and it misses the limits that were set beforehand (20% in values, 50% in their differences, and 85% of those with the right sign). Its mean signed error is -9.8%, and its largest is 3.71 Å². Its differences between related molecules are 38% off, and 10 of the 11 that are clearly not zero have the right sign. On those 13, BEB on G₀W₀'s levels is off by 22.7%, and misses the limits too. On 7 more (alcohols, oxides of nitrogen and C2H2), which are too few to judge, the two are off by 12.5% and 20.6%, or 16.1% and 19.5% with a rough value for SiMe4.", "The rates, and the cross sections away from the peak, aren't checked.", "On 240 measured photoelectron bands up to 20 eV, of 50 small closed-shell molecules with no metal (matched in order), G₀W₀ is off by a mean of 0.24 eV (1.6%) and at most 1.0 eV, which passes the limit of 3% that was set beforehand. On 58 measured first bands of closed shells, many with heavy atoms, G₀W₀ is off by a mean of 0.15 eV (1.3%) and at most 0.5 eV, which passes the limit of 3% that was set beforehand. Radicals' aren't checked.", "On 16 measured polarisabilities (of hydrides, halides, three metallocenes and OsO4), ωB97M-V is off by a mean of 0.31 Å³ (3.6%), which passes the limit of 6% that was set beforehand, as do its trends. It had no case like this one, so this counts as unchecked."], "vertical_ionisation_energy_eV": {"ωB97M-V": 10.34, "PBE0-D3(BJ)": 10.1, "r²SCAN-D4": 9.89, "B2GP-PLYP-D3(BJ)": 10.49}, "Hartree–Fock_orbitals_[binding_eV,kinetic_eV,electrons]": [[12.0, 48.1, 4, "moved to the ionisation energy"], [12.6, 25.7, 4], [13.1, 31.9, 2], [13.3, 23.6, 2], [13.9, 33.2, 4], [13.9, 37.2, 2], [14.3, 28.4, 2], [14.5, 34.8, 2], [15.4, 29.5, 4], [16.2, 25.9, 2], [17.2, 31.8, 4], [17.9, 35.7, 2], [20.9, 44.0, 2], [25.7, 34.9, 4], [28.9, 47.3, 2], [29.2, 33.8, 2], [29.7, 29.5, 2], [33.8, 325.8, 6], [33.8, 352.0, 4], [36.8, 100.1, 2], [125.0, 166.7, 6], [180.9, 88.5, 2], [305.9, 435.9, 8], [559.3, 794.4, 2]], "BEB_cross_section_Å²": {"12 eV": 0.318, "15 eV": 1.8, "20 eV": 6.24, "30 eV": 12.8, "50 eV": 18.6, "70 eV": 20.0, "100 eV": 19.7, "200 eV": 16.0, "500 eV": 9.61, "1000 eV": 5.92}, "its_peak": {"eV": 78, "Å²": 20.1}, "BEB_rate_coefficient_for_Maxwellian_electrons_m³_per_s": {"kT = 2 eV": {"value": 2.8e-16, "with_the_methods'_highest_and_lowest_ionisation_energies": [2.6e-16, 3.3e-16]}, "kT = 3 eV": {"value": 2.8e-15, "with_the_methods'_highest_and_lowest_ionisation_energies": [2.7e-15, 3e-15]}, "kT = 5 eV": {"value": 2.1e-14, "with_the_methods'_highest_and_lowest_ionisation_energies": [2.1e-14, 2.2e-14]}, "kT = 10 eV": {"value": 1.3e-13, "with_the_methods'_highest_and_lowest_ionisation_energies": [1.2e-13, 1.3e-13]}}, "on_G₀W₀'s_levels": {"G₀W₀_levels_[binding_eV,kinetic_eV,electrons,make-up]": [[10.8, 54.1, 4, "48% O 2p, 29% C 2p"], [11.9, 26.7, 4, "97% Cl 3p"], [12.2, 34.6, 2, "73% Cl 3p"], [12.5, 24.9, 2, "74% Cl 3p"], [12.9, 36.0, 4, "48% C 2p, 26% H 1s"], [13.2, 32.5, 2, "66% Cl 3p"], [13.5, 28.9, 2, "55% C 2p, 40% H 1s"], [13.7, 34.0, 2, "30% C 2p, 28% Cl 3p"], [14.4, 29.5, 4, "52% C 2p, 30% H 1s"], [15.2, 27.2, 2, "39% Cl 3p, 27% C 2p"], [15.8, 31.1, 4, "58% C 2p, 21% H 1s"], [16.5, 35.2, 2, "41% C 2p"], [18.9, 47.4, 2, "24% O 2p, 21% C 2s"], [22.8, 35.9, 4, "47% C 2s, 32% H 1s"], [24.9, 87.5, 2, "35% C 2s"], [24.9, 96.0, 2, "54% Cl 3s, 20% Ga 3d"], [25.3, 105.9, 2, "59% Cl 3s, 24% Ga 3d"], [27.5, 296.6, 2, "82% Ga 3d"], [27.8, 261.5, 4, "75% Ga 3d, 20% Cl 3s"], [27.8, 353.3, 4, "100% Ga 3d"], [30.9, 79.3, 2, "59% O 2s"], [106.8, 165.5, 6, "100% Ga 3p", "DFT's"], [157.7, 87.8, 2, "99% Ga 3s", "DFT's"], [280.0, 435.5, 8, "99% C 1s", "DFT's"], [523.1, 793.8, 2, "100% O 1s", "DFT's"]], "BEB_cross_section_Å²": {"12 eV": 0.199, "15 eV": 2.35, "20 eV": 7.43, "30 eV": 14.6, "50 eV": 20.6, "70 eV": 21.9, "100 eV": 21.5, "200 eV": 17.4, "500 eV": 10.5, "1000 eV": 6.46}, "its_peak": {"eV": 76, "Å²": 22.0}, "BEB_rate_coefficient_for_Maxwellian_electrons_m³_per_s": {"kT = 2 eV": 3.2e-16, "kT = 3 eV": 3.3e-15, "kT = 5 eV": 2.5e-14, "kT = 10 eV": 1.4e-13}, "agreement": "Its first level, at 10.73 eV, is 4% above ωB97M-V's vertical ionisation energy. Its peak is 9% above that on Hartree–Fock's levels, and its rate at kT = 3 eV is 19% above theirs."}, "in_ωB97M-V": {"dipole_moment_D": 2.38, "mean_polarisability_Å³": 16.1}, "atoms_in_ωB97X-D3(BJ)_Å": "Ga 0.000 0.000 0.000; Cl -1.197 1.733 0.172; Cl 1.778 0.152 -1.151; C 0.213 -3.277 -0.540; C 0.081 -2.716 0.877; C 1.451 -2.562 1.540; C -0.831 -3.603 1.725; O -0.577 -1.435 0.829; H 0.650 -4.287 -0.522; H -0.777 -3.335 -1.018; H 0.868 -2.640 -1.157; H 1.340 -2.114 2.540; H 2.113 -1.921 0.935; H 1.945 -3.540 1.653; H -0.951 -3.173 2.731; H -1.826 -3.678 1.261; H -0.410 -4.616 1.822", "run_times": ["ωB97X-D3(BJ) relaxations of a neutral species, with its vibrations, and its single points in four functionals and with spin–orbit coupling, and its ions at that structure, its Hartree–Fock orbitals and its dipole in small fields, in PySCF (17 atoms): 1,545 s on 8 vCPUs (AMD EPYC).", "ωB97X-D3(BJ) single points of a neutral and its cation, with the neutral's Hartree–Fock orbitals and G0W0 levels, in PySCF (17 atoms): 387 s on 8 vCPUs (AMD EPYC)."]}